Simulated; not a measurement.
{"formula": "Li2CaSiSe4", "space_group": "I-42m", "property": "orbital make-up of the electronic states", "method": {"name": "r²SCAN, with Löwdin's projections of the states", "program": "our DFT code", "known_error": "In our tests on 61 crystals, our DFT code and VASP agreed within 0.05 eV on a centre and 1 point on a share nine times in ten, but another choice of orbitals often changes a share by 10 to 60% of itself, and typically moves a centre by 0.1 eV, or by 0.3 for an early metal's d and 0.7 for a metal's p."}, "notes": ["Our DFT code projects the states on free atoms' orbitals, made orthogonal by Löwdin's method, and our own script averages over energy, so counts and shares are approximate.", "A shell's centre is the mean energy of the middle 80% of its filled states, over all its element's atoms, and its marks are the means around their 10% and 90% points. Its count includes its share of the bonds, so a formally empty shell has one too.", "Energies are from the valence-band top, and states are counted down to −17 eV. A shell may have gaps between its marks, so its centre is a mean and needn't be a level. Weight in a distant band can pull a mark far out, and the centre too.", "The shares of the highest filled and the lowest empty state are means over any states that are degenerate with them. Those within 0.3 eV can differ, since a flatter band nearby can outweigh that state.", "The empty d shell of Ca is projected on for the shares, and not for the counts.", "The d shell of Ca is wide enough to take in part of the neighbours' states, so its weight in the filled states can be too high.", "These states are calculated without spin–orbit coupling, which would split Se 4p.", "The remaining notes are on the crystal's structure and ground state.", "The gap in r²SCAN is typically 20 to 30% too narrow, by our tests."], "caution": "Some of these results are doubtful; see the notes after them.", "values": {"filled_shells": {"Si 3p": {"electrons_per_atom": 2.3, "centre_eV": null, "lower_mark_eV": null, "upper_mark_eV": -2.7}, "Se 4p": {"electrons_per_atom": 5.0, "centre_eV": -2.25, "lower_mark_eV": -4.8, "upper_mark_eV": -0.8}}, "shares_within_0.3_eV_of_the_valence_band_top_percent": {"Se 4p": 98, "the rest": 2}, "shares_within_0.3_eV_of_the_conduction_band_bottom_percent": {"Ca 3d": 30, "Se 4p": 27, "the rest": 43}, "shares_of_the_highest_filled_state_percent": {"Se 4p": 99, "the rest": 1}, "shares_of_the_lowest_empty_state_percent": {"Ca 3d": 31, "Se 4p": 26, "the rest": 43}}, "structure": {"cell": {"a": 6.824, "c": 7.75}, "sites": [["Li", "4d", 0, 0.5, 0.25], ["Ca", "2a", 0, 0, 0], ["Si", "2b", 0, 0, 0.5], ["Se", "8i", 0.1938, 0.1938, 0.3333]], "relaxed_in": "r²SCAN", "starting_structure": "a calculated one, made by putting other elements into a structure from the Materials Project or the Crystallography Open Database and relaxing it with the learned potential PET-OMat"}, "ground_state": {"method": "r²SCAN", "program": "our DFT code", "energy_above_hull_meV_per_atom": 17, "magnetic_order": "none"}, "notes_on_the_results": {"notes": ["Part of Si 3p lies far down, among the s bands, which pull its lower mark down to −12.6 eV, and can pull its centre too, which comes out at −6.14 eV, so neither is given as a value.", "The rest of the states lies in shells that aren't named, such as most elements' outer s, or in no orbital, as between the atoms. At the conduction-band bottom it is so large that the named shells are a poor description. Most metals' empty p shells aren't projected on, so their neighbours' counts and shares take in part of that weight."]}, "run_times": {"this_property": ["Our DFT code, r²SCAN single point with density of states, 2 runs (8 atoms, 5×5×5 k-mesh, 12×12×12 k-mesh for the density of states): 30 to 44 s each on 16 vCPUs (Intel Xeon).", "Of these, the runs added for the analysis of the shells (methods run: r²SCAN) used 12 vCPU-minutes.", "Of these, the runs added for the analysis of the band edges (methods run: r²SCAN) used 8.0 vCPU-minutes.", "A calculation may also rest on runs that weren't added for it."]}}